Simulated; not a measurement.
{"formula": "InUBr6", "space_group": "C2/m", "property": "effective masses", "method": {"name": "r²SCAN+rVV10 without spin–orbit coupling or phonons, as the bare bands' conductivity masses, averaged over each edge's carriers at 300 K", "program": "The DFT code and BoltzTraP2 26.3.1"}, "notes": ["A carrier's mass is the harmonic mean over directions.", "The distance to the next band is the least at one k-point, among the states within 0.1 eV of the edge.", "The masses are averaged over magnetic domains.", "The moments are held in their order, which a real crystal may have lost at 300 K. Another order, even of nearly the same energy, can halve or double a heavy mass.", "Values are capped at 50 mₑ. A heavier mass is only rough, and the interpolation's noise can make it far too light.", "In reality an actinide's 5f bands are much changed by spin–orbit coupling and by correlation, which are left out, so the figures for any edge that is made of them are only a rough guide.", "The remaining notes are on the crystal's structure and ground state.", "A partly filled 5f shell has several states in r²SCAN, and a calculation can end in one that is up to 0.1 eV per atom above the lowest, with another gap and another ranking of the magnetic orders.", "The ground state's moments on uranium are the spins alone, without the orbital moments that spin–orbit coupling brings. The real moments on uranium, and their order, may be quite different, or they may vanish.", "r²SCAN puts the filled 5f levels of uranium too high and the empty ones too low, so the real gap may be much wider than r²SCAN's, as it was by 1.5 to 2 eV in our tests of three dioxides.", "r²SCAN+rVV10 can choose the wrong magnetic order, or give one to a crystal that really has none."], "caution": "Some of these results are doubtful; see the notes after them.", "values": {"electron_mass_mₑ": 5.2, "electron_masses_by_direction_mₑ": {"at 2° from c": 1.8, "at 2° from the normal to the bc plane": "over 50", "along b": "over 50"}, "electron_mass_within_layers_mₑ": 3.5, "electron_density_of_states_mass_mₑ": 7.3, "effective_density_of_conduction_states_at_300_K_per_cm3": 4.9e+20, "distance_to_the_next_conduction_band_of_its_spin_eV": 0.03, "hole_mass_mₑ": 1.5, "hole_masses_by_direction_mₑ": {"at 3° from [101]": 0.73, "at 7° from [10−1]": 1.8, "along b": 23}, "hole_mass_within_layers_mₑ": 1.0, "hole_density_of_states_mass_mₑ": 3.0, "effective_density_of_valence_states_at_300_K_per_cm3": 1.3e+20, "distance_to_the_next_valence_band_of_its_spin_eV": 0.23}, "structure": {"cell": {"a": 7.507, "b": 11.244, "c": 7.027, "beta": 104.61}, "sites": [["In", "2a", 0, 0, 0], ["U", "2d", 0, 0.5, 0.5], ["Br", "4i", 0.2347, 0, 0.6945], ["Br", "8j", 0.1885, 0.3332, 0.747]], "relaxed_in": "r²SCAN+rVV10", "starting_structure": "a calculated one from the Alexandria database"}, "ground_state": {"method": "r²SCAN+rVV10", "program": "dft", "energy_above_hull_meV_per_atom": 131, "magnetic_order": "antiferromagnetic"}, "notes_on_the_results": {"notes": ["Electrons: 1.82 mₑ at 2° from c, 58 at 2° from the normal to the bc plane and 64 along b, with a harmonic mean of 5.15. Within the layers the mass runs from 1.82 mₑ at 2° from c to 58 at 2° from the normal to the bc plane, with a harmonic mean of 3.53, or 3.51 with the heavier counted as 50. Their density-of-states mass, with all bands and valleys, is 7.26 mₑ. At the edge's own wavevector, the next band of its spin lies 0.18 eV higher. Among the states within 0.1 eV of the edge, that vertical distance falls to about 0.03 eV.", "The magnetic cell is twice as large as the crystal's primitive cell. That folds the bands, so the next band can be the same one, brought from another wavevector."], "on_the_method": {"known_error": "We have no test on magnets or on bands as narrow as its electrons', whose masses depend strongly on the functional, and whose real carriers often hop as small polarons."}}, "run_times": {"this_property": ["r²SCAN+rVV10 single point with band energies, 6 runs (16 atoms, 96 k-points, spin-polarised): from 15 s (bands at 1 k-point) to 1.8 min (bands at 320 k-points) on 16 vCPUs, summing to 6.2 min.", "BoltzTraP2, band interpolation and Boltzmann transport (16 atoms, 16 bands, 586 irreducible k-points): 10 s on 4 vCPUs (Intel Xeon).", "Together these used 1.7 vCPU-hours."]}}